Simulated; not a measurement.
{"formula": "Ge3BrCl5", "space_group": "C2/m", "property": "orbital make-up of the electronic states", "method": {"name": "r²SCAN+rVV10, with Löwdin's projections of the states", "program": "our DFT code", "known_error": "In our tests on 61 crystals, our DFT code and VASP agreed within 0.05 eV on a centre and 1 point on a share nine times in ten, but another choice of orbitals often changes a share by 10 to 60% of itself, and typically moves a centre by 0.1 eV, or by 0.3 for an early metal's d and 0.7 for a metal's p."}, "notes": ["Our DFT code projects the states on free atoms' orbitals, made orthogonal by Löwdin's method, and our own script averages over energy, so counts and shares are approximate.", "A shell's centre is the mean energy of the middle 80% of its filled states, over all its element's atoms, and its marks are the means around their 10% and 90% points. Its count includes its share of the bonds, so a formally empty shell has one too.", "Energies are from the valence-band top, and states are counted down to −17 eV. A shell may have gaps between its marks, so its centre is a mean and needn't be a level. Weight in a distant band can pull a mark far out, and the centre too.", "The shares of the highest filled and the lowest empty state are means over any states that are degenerate with them. Those within 0.3 eV can differ, since a flatter band nearby can outweigh that state.", "The rest of the states lies in shells that aren't named, such as most elements' outer s, or in no orbital, as between the atoms.", "These states are calculated without spin–orbit coupling, which would split Br 4p.", "The remaining notes are on the crystal's structure and ground state.", "The gap of a halide in r²SCAN+rVV10 is typically 25 to 35% too narrow, by our tests."], "values": {"filled_shells": {"Ge 4s": {"electrons_per_atom": 1.9, "centre_eV": -6.3, "lower_mark_eV": -10.3, "upper_mark_eV": -0.8}, "Ge 4p": {"electrons_per_atom": 1.5, "centre_eV": null, "lower_mark_eV": null, "upper_mark_eV": -2.2}, "Br 4p": {"electrons_per_atom": 5.2, "centre_eV": -2.68, "lower_mark_eV": -5.2, "upper_mark_eV": -1.3}, "Cl 3p": {"electrons_per_atom": 5.4, "centre_eV": -3.06, "lower_mark_eV": -5.5, "upper_mark_eV": -1.5}}, "shares_within_0.3_eV_of_the_valence_band_top_percent": {"Cl 3p": 50, "Ge 4s": 32, "Br 4p": 9, "Ge 4p": 7, "the rest": 2}, "shares_within_0.3_eV_of_the_conduction_band_bottom_percent": {"Ge 4p": 79, "Cl 3p": 5, "Br 4p": 1, "Ge 4s": 1, "the rest": 14}, "shares_of_the_highest_filled_state_percent": {"Cl 3p": 51, "Ge 4s": 33, "Br 4p": 8, "Ge 4p": 7, "the rest": 1}, "shares_of_the_lowest_empty_state_percent": {"Ge 4p": 81, "Cl 3p": 3, "Ge 4s": 1, "the rest": 15}}, "structure": {"cell": {"a": 12.028, "b": 8.922, "c": 10.323, "beta": 117.42}, "sites": [["Ge", "2a", 0, 0, 0], ["Ge", "2c", 0, 0, 0.5], ["Ge", "4i", 0.3342, 0, 0.3281], ["Ge", "4i", 0.3385, 0, 0.8275], ["Br", "4i", 0.1025, 0, 0.3047], ["Cl", "4g", 0, 0.2941, 0], ["Cl", "4i", 0.2435, 0, 0.0704], ["Cl", "4i", 0.4238, 0, 0.6669], ["Cl", "8j", 0.1632, 0.2032, 0.6643]], "relaxed_in": "r²SCAN+rVV10", "starting_structure": "a calculated one from the Alexandria database"}, "ground_state": {"method": "r²SCAN+rVV10", "program": "our DFT code", "energy_above_hull_meV_per_atom": 79, "magnetic_order": "none"}, "notes_on_the_results": {"notes": ["Part of Ge 4p lies far down, among the s bands, which pull its lower mark down to −15.4 eV, and can pull its centre too, which comes out at −5.47 eV, so neither is given as a value."]}, "run_times": {"this_property": ["Our DFT code, r²SCAN+rVV10 single point with density of states (18 atoms, 4×4×4 k-mesh, 9×9×9 k-mesh for the density of states): 85 s on 16 vCPUs (Intel Xeon)."]}}